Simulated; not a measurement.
{"formula": "Ca4Ni4Ge3", "space_group": "Cmcm", "property": "surface energy and work function", "of": {"face": "(0 0 1)", "terminations": ["Ca, with Ni at 0.15 Å beneath it as cut", "CaGe, with Ca at 1.96 Å beneath it as cut"]}, "method": {"name": "r²SCAN on a slab", "program": "dft", "known_error": "In our r²SCAN tests, work functions were 0.2 eV too low on average and up to 0.7 (37 faces of 16 crystals), and five elements' mean surface energies within 21% of measurement; compounds' are untested."}, "notes": ["The slab has no spin, so any moment that Ni would take up at the face is left out.", "The surface stress is rough: in our test on one face of a metal, it went from 0.8 to 1.9 N/m with the mesh and the thickness.", "The cut breaks 14.0 Ca–Ca (3.57 to 3.61 Å), 14.0 Ca–Ge (3.01 to 3.21 Å), 9.3 Ca–Ni (3.06 Å) and 4.7 Ni–Ge (2.46 Å) bonds per nm², for the two new faces together.", "The slab's two sides differ, so its energy and stress are their means, and any pair of numbers is in the order of the terminations.", "The slab is bare and stoichiometric. A learned potential (PET-OMat) chose its cut and starting positions, from which r²SCAN relaxed it, with its middle held. A reconstruction may have been missed, and no other thickness was tried."], "structure": {"cell": {"a": 4.151, "b": 10.354, "c": 19.668}, "sites": [["Ca", "4a", 0, 0, 0], ["Ca", "4c", 0, 0.2697, 0.25], ["Ca", "8f", 0, 0.4427, 0.6501], ["Ni", "8f", 0, 0.1556, 0.6426], ["Ni", "8f", 0, 0.2715, 0.5338], ["Ge", "4c", 0, 0.9669, 0.25], ["Ge", "8f", 0, 0.2846, 0.0869]], "relaxed_in": "r²SCAN", "starting_structure": "a calculated one from the Materials Project", "slab": {"atoms": 22, "thickness_A": 19.7, "surface_cell": {"a": 4.15, "b": 5.58, "gamma": 68.2}}}, "values": {"mean_surface_energy_J_per_m2": 1.01, "work_function_eV": [2.78, 3.17], "mean_tensile_surface_stress_averaged_over_directions_N_per_m": 1.2, "outer_atoms_move_out_from_slab_middle_A": [{"Ca": 0.15}, {"Ca": 0.16, "Ge": -0.14}]}, "ground_state": {"method": "r²SCAN", "program": "dft", "energy_above_hull_meV_per_atom": 0, "magnetic_order": "none"}, "run_times": {"this_property": ["The learned potential PET-OMat, first guess at the structure, which DFT may not use (22 atoms): 12 s on 4 vCPUs (Intel Xeon).", "The learned potential PET-OMat, screening and relaxations of candidate slabs, 3 runs (at most 112 atoms): from 48 s (1 face) to 3.0 min (13 faces) on 16 vCPUs (AMD EPYC), summing to 5.0 min.", "r²SCAN relaxation in a fixed cell, 3 runs (cell with vacuum): from 58 s (22 atoms, 81 k-points, 5 steps) to 2.7 min (110 atoms, 8 k-points, 4 steps) on 16 vCPUs (AMD EPYC), summing to 5.5 min.", "r²SCAN single point, 2 runs: 1.7 min (22 atoms, 546 k-points) and 3.4 min (44 atoms, 42 k-points, cell with vacuum) on 4 vCPUs.", "r²SCAN single point, 4 runs: from 63 s (22 atoms, 784 k-points) to 3.0 min (22 atoms, 576 k-points) on 16 vCPUs (AMD EPYC), summing to 7.4 min.", "Together these used 5.1 vCPU-hours.", "These runs were for 3 cuts of its faces together."]}}